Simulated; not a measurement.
{"formula": "Cu", "space_group": "P6/mmm", "property": "electric field gradients and quadrupole couplings", "method": {"name": "r²SCAN", "program": "dft", "known_error": "In our tests on 74 crystals, 83 quadrupole couplings of various elements lay typically 10% from the measured ones, and within 25% four times in five, though small ones can be far off."}, "notes": ["The gradients are for atoms at rest. Vzz is the tensor's principal value of largest size. A coupling is the size of eQVzz/h, for the isotope's tabulated quadrupole moment Q (Stone, IAEA, INDC(NDS)-0833, 2021). A site's number counts its element's sites in the structure's order."], "structure": {"cell": {"a": 4.066, "c": 2.439}, "sites": [["Cu", "1a", 0, 0, 0], ["Cu", "2d", "1/3", "2/3", 0.5]], "relaxed_in": "r²SCAN", "starting_structure": "a calculated one from the Open Quantum Materials Database"}, "values": {"sites": {"Cu1": {"Vzz_1e21_V_per_m2": -1.06, "asymmetry": 0.0, "Vzz_axis": "along c (towards a neighbouring Cu)", "isotope": "63Cu", "quadrupole_coupling_size_MHz": 5.63, "highest_NQR_line_MHz": 2.82}, "Cu2": {"Vzz_1e21_V_per_m2": 0.83, "asymmetry": 0.0, "Vzz_axis": "along c (towards a neighbouring Cu)", "isotope": "63Cu", "quadrupole_coupling_size_MHz": 4.43, "highest_NQR_line_MHz": 2.21}}}, "ground_state": {"method": "r²SCAN", "program": "dft", "energy_above_hull_meV_per_atom": 83, "magnetic_order": "none"}, "notes_on_the_results": {"notes": ["By Löwdin's projections, Cu1's d orbitals hold 9.80 electrons, and dxy + dx²−y² − (dxz + dyz)/2 − dz² is 0.00, with z along the axis of Vzz; Cu2's d orbitals hold 9.81 electrons, and dxy + dx²−y² − (dxz + dyz)/2 − dz² is −0.01, with z along the axis of Vzz. These counts move charge from anions to cations, so they compare only between sites with like neighbours, and to about 0.03 electron. A positive imbalance makes Vzz more positive, but uneven p orbitals, which aren't counted, often outweigh it.", "The remaining notes are on the crystal's structure and ground state.", "The crystal lies 83 meV per atom above another structure of this formula, a measured one (COD 9013014) in space group Fm-3m."]}, "run_times": {"this_property": ["r²SCAN single point with electric field gradients (3 atoms, 36,064 k-points): 18 s on 16 vCPUs (Intel Xeon).", "r²SCAN single point with electric field gradients (3 atoms, 13,200 k-points): 21 s on 4 vCPUs (Intel Xeon).", "r²SCAN single point (3 atoms, 6,912 k-points): 18 s on 4 vCPUs (Intel Xeon).", "Together these used 7.4 vCPU-minutes."]}}